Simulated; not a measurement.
{"material": "amorphous SiO₂/largely crystalline HfO₂ with an oxide layer of 75% B and 25% Nb", "family": "dipole layers between amorphous silica and largely crystalline hafnia", "design": {"dopant": "Nb", "codopant": "B", "share": 75}, "added_cations_1e14_per_cm2": {"B": 5.44, "Nb": 1.81}, "method": "Learned potentials made this structure. NEP89 quenched the two films, and PET-MAD relaxed them, and then, with every mass set to 25 u, melted the middle of the stack at 5000 K, held it at 3200 K for 4.5 ps, cooled it to 1400 K in 9 ps and then to 100 K, and relaxed it. r²SCAN at 500 eV (PAW, Γ point, dipole correction) then relaxed it for up to 12 steps, towards 0.12 eV/Å. Atoms tagged 0 stayed where the potentials put them, and those tagged 2 moved as one body. The undoped stacks' and crystalline oxides' values were calculated beforehand in the DFT code, with the same PAW files. A threshold shift is the vacuum step of a blank, which is the same stack with a layer of HfO₂, less this stack's.", "check_against_measurements": "This method missed its check: for six elements, differences between mean shifts were 0.32 V off, where 0.25 was allowed and predicting no change gives 0.44. That supports a large change's direction, and not its size. The other quantities are unchecked. No measured shift was compared for B. No measured shift was compared for Nb.", "limits": "There is no silicon channel, gate metal or fixed charge, and the layer was put at the interface by hand. The potentials have no explicit long-range electrostatics. PET-MAD's energies favour large dipoles more than r²SCAN's do, so it probably exaggerates differences between layers. The slab's free faces can set its gap. The melt's height is fixed by an assumed volume for each oxide, which the added thickness mostly repeats.", "note": "This is one small glass. Its step scatters from glass to glass by 0.6 to 1.2 V, depending on the layer, so only the mean of many is a prediction. A state's shares are as the DFT code divides it among the atoms, and another division would give other shares.", "zero_of_the_shifts": "The blank only adds HfO₂ to HfO₂, which should shift nothing, yet its vacuum step lies 0.26 ± 0.05 V from that of the stack with no layer, for an unknown cause. So the zero of these shifts is unsure by about that much, and those from the blank were mostly more negative than the measured ones. This layer's mean shift is negative from the blank and positive from the stack with no layer, so the calculation doesn't show which way it moves a threshold.", "threshold_shift_of_all_cells_V": {"mean": -0.099, "standard_error": 0.079, "cells": 126, "mean_from_the_stack_with_no_layer": 0.168}, "r2SCAN": {"vacuum_step_hafnia_less_silica_eV": -0.662, "slab_gap_eV": 3.562, "highest_filled_state_shares": {"O": 0.94, "Si": 0.0, "Hf": 0.06, "B": 0.0, "Nb": 0.0}, "lowest_empty_state_shares": {"O": 0.32, "Si": 0.0, "Hf": 0.07, "B": 0.03, "Nb": 0.57}, "threshold_shift_V": -0.965, "largest_force_left_eV_per_angstrom": 0.07, "dopants": {"B": {"effective_coordination_number": 2.97, "oxygen_bond_angstrom": 1.373, "share_of_its_oxygens_on_Si": 0.31, "share_of_its_oxygens_on_Hf": 0.44}, "Nb": {"effective_coordination_number": 5.39, "oxygen_bond_angstrom": 1.964, "share_of_its_oxygens_on_Si": 0.0, "share_of_its_oxygens_on_Hf": 0.82}}, "Si_O_Si_bridges": 45, "oxygens_on_one_Si": 6, "O_O_bonds": 0}, "structure_from_the_learned_potentials": {"cell_angstrom": [10.5, 10.5, 29.0], "elements": "O O O Si O Si Si Si O O O O O O Si O Si Si O O O O O O Si O Si O O Si Si Si O Si O O O Si Si O O O O O O O O Si O O O Si O Si O O O O O O Si O Si O Si O Si O Si O Si O O O O O O O Hf O O O O O O Hf Hf Hf O Hf O Hf O O Hf O O O O O O O O O O Hf O O Hf O O O O Hf O Hf Hf O O O O Hf O Hf O O Hf O O O Hf Hf O O Hf Hf Hf Hf O Hf Hf O O Hf B O B B O O B O Nb O Nb O O O O B O O O O B O", "tags": "1010001111111110011110001100010101011111001110111010111000000010011100001121121121221222111112221212112112221122111122222121122111112122222122211111111111111111111111", "positions_angstrom": [[6.359, 7.624, 11.373], [4.009, 0.845, 5.809], [0.385, 3.291, 11.567], [4.506, 9.771, 5.924], [3.148, 3.468, 6.276], [2.521, 4.906, 6.873], [3.33, 5.009, 9.879], [8.271, 3.062, 9.012], [5.37, 1.809, 11.039], [9.818, 5.585, 10.786], [9.544, 0.892, 11.122], [0.668, 8.924, 15.146], [1.92, 4.971, 10.62], [10.202, 9.049, 12.198], [4.754, 1.92, 12.59], [4.399, 2.02, 8.169], [7.486, 9.611, 6.115], [5.146, 2.541, 9.548], [3.483, 9.583, 14.523], [3.382, 1.017, 12.602], [7.539, 9.87, 11.907], [7.993, 0.663, 5.974], [10.472, 0.589, 6.358], [8.596, 8.468, 5.701], [6.156, 9.225, 11.377], [7.052, 5.483, 10.212], [9.773, 7.464, 6.257], [3.448, 8.718, 5.213], [9.188, 4.302, 8.386], [3.46, 9.923, 12.896], [3.411, 1.947, 6.872], [8.332, 5.122, 11.139], [0.634, 7.739, 5.367], [9.606, 2.377, 11.768], [2.069, 1.305, 7.53], [2.28, 9.1, 12.209], [1.174, 6.681, 12.244], [9.063, 9.833, 11.352], [0.646, 5.097, 11.726], [8.061, 5.483, 12.681], [2.666, 6.396, 6.165], [0.243, 10.16, 8.754], [8.95, 8.943, 9.978], [4.155, 3.655, 10.11], [8.949, 2.256, 13.234], [9.349, 5.873, 6.184], [5.83, 9.787, 9.881], [1.031, 8.177, 11.729], [0.971, 8.079, 10.098], [8.902, 1.745, 8.252], [6.653, 2.946, 8.972], [9.834, 4.478, 6.898], [4.348, 6.091, 10.555], [9.203, 5.667, 13.901], [8.471, 3.331, 10.731], [1.863, 9.152, 7.053], [10.144, 7.732, 7.834], [6.03, 9.548, 5.342], [9.42, 3.087, 6.092], [0.948, 4.583, 7.047], [9.185, 1.55, 6.652], [3.348, 5.159, 8.23], [5.838, 6.605, 10.248], [7.209, 9.273, 7.678], [2.166, 7.961, 5.938], [5.599, 3.997, 15.404], [10.316, 8.657, 9.141], [10.499, 4.896, 13.312], [1.078, 0.036, 7.414], [4.611, 9.432, 7.522], [5.838, 8.989, 8.476], [5.655, 7.423, 8.865], [0.421, 2.607, 18.485], [5.574, 9.553, 18.259], [1.638, 4.267, 23.735], [3.111, 5.658, 17.739], [8.507, 2.641, 18.028], [4.077, 0.758, 23.785], [7.369, 3.914, 16.305], [5.706, 0.94, 20.067], [1.673, 2.52, 21.778], [0.782, 9.844, 17.894], [1.637, 0.767, 23.731], [6.89, 7.761, 23.736], [0.479, 0.656, 20.107], [5.515, 4.261, 22.262], [0.266, 4.264, 22.259], [8.183, 6.01, 23.359], [0.502, 4.394, 20.193], [7.138, 2.492, 19.697], [1.849, 1.436, 15.179], [1.776, 6.028, 19.539], [8.406, 4.239, 20.119], [4.08, 4.26, 23.786], [5.514, 0.759, 22.263], [9.328, 0.763, 23.787], [2.978, 7.883, 19.134], [1.675, 9.512, 21.777], [8.277, 0.834, 19.95], [9.33, 4.262, 23.785], [4.9, 9.446, 12.341], [5.719, 7.659, 20.027], [9.646, 2.515, 21.969], [8.457, 5.056, 15.175], [5.711, 5.931, 18.088], [8.181, 9.51, 23.361], [9.651, 9.515, 21.972], [4.398, 2.51, 21.972], [7.26, 9.445, 19.537], [3.023, 0.618, 19.711], [6.925, 6.012, 21.776], [9.649, 6.012, 21.966], [0.66, 7.72, 20.131], [4.475, 4.247, 18.515], [8.23, 7.687, 19.62], [1.84, 5.043, 16.182], [8.18, 2.512, 23.362], [4.4, 9.509, 21.969], [6.926, 9.506, 21.778], [6.889, 4.264, 23.732], [1.639, 7.761, 23.729], [4.515, 0.875, 18.371], [1.676, 6.009, 21.773], [9.664, 0.765, 18.362], [5.858, 9.731, 15.039], [4.4, 6.01, 21.969], [0.264, 0.765, 22.262], [8.392, 9.862, 17.959], [3.219, 10.357, 17.081], [5.769, 4.224, 20.108], [1.694, 9.432, 19.674], [1.964, 2.47, 19.706], [9.331, 7.76, 23.782], [8.216, 5.175, 17.856], [0.267, 7.761, 22.257], [5.518, 7.759, 22.262], [2.931, 6.009, 23.358], [2.93, 2.511, 23.36], [4.08, 7.759, 23.786], [7.18, 6.062, 19.629], [2.931, 9.508, 23.36], [6.923, 2.51, 21.779], [6.887, 0.76, 23.732], [4.682, 7.705, 18.094], [8.282, 1.658, 14.293], [3.021, 4.329, 19.934], [6.46, 0.234, 14.316], [4.496, 3.924, 14.579], [8.038, 2.37, 15.399], [5.842, 2.634, 18.013], [4.634, 9.136, 15.257], [0.656, 3.429, 15.949], [1.603, 10.263, 16.127], [4.498, 8.126, 16.137], [9.693, 4.174, 18.674], [0.547, 5.454, 17.974], [3.313, 4.421, 15.042], [3.292, 2.591, 18.1], [10.485, 1.11, 16.362], [0.292, 7.59, 14.945], [9.634, 7.216, 14.31], [1.156, 6.662, 15.431], [7.824, 0.357, 14.315], [5.767, 1.192, 13.628], [0.792, 2.11, 15.797], [4.54, 3.376, 13.277]]}, "structure_after_r2SCAN": {"cell_angstrom": [10.5, 10.5, 29.0], "elements": "O O O Si O Si Si Si O O O O O O Si O Si Si O O O O O O Si O Si O O Si Si Si O Si O O O Si Si O O O O O O O O Si O O O Si O Si O O O O O O Si O Si O Si O Si O Si O Si O O O O O O O Hf O O O O O O Hf Hf Hf O Hf O Hf O O Hf O O O O O O O O O O Hf O O Hf O O O O Hf O Hf Hf O O O O Hf O Hf O O Hf O O O Hf Hf O O Hf Hf Hf Hf O Hf Hf O O Hf B O B B O O B O Nb O Nb O O O O B O O O O B O", "tags": "1010001111111110011110001100010101011111001110111010111000000010011100001121121121221222111112221212112112221122111122222121122111112122222122211111111111111111111111", "positions_angstrom": [[6.453, 7.619, 11.331], [4.009, 0.845, 5.809], [0.414, 3.312, 11.496], [4.506, 9.771, 5.924], [3.148, 3.468, 6.276], [2.521, 4.906, 6.873], [3.377, 5.011, 9.873], [8.276, 3.064, 8.99], [5.486, 1.824, 10.958], [9.854, 5.602, 10.731], [9.582, 0.9, 11.042], [0.671, 8.971, 14.898], [1.971, 4.984, 10.609], [10.282, 9.085, 12.13], [4.851, 1.929, 12.493], [4.399, 2.02, 8.169], [7.486, 9.611, 6.115], [5.185, 2.56, 9.503], [3.5, 9.612, 14.378], [3.476, 1.036, 12.452], [7.596, 9.883, 11.873], [7.993, 0.663, 5.974], [10.472, 0.589, 6.358], [8.596, 8.468, 5.701], [6.232, 9.216, 11.34], [7.097, 5.478, 10.154], [9.773, 7.464, 6.257], [3.448, 8.718, 5.213], [9.188, 4.302, 8.386], [3.522, 9.947, 12.756], [3.411, 1.947, 6.872], [8.376, 5.107, 11.076], [0.634, 7.739, 5.367], [9.664, 2.37, 11.713], [2.069, 1.305, 7.53], [2.353, 9.138, 12.046], [1.218, 6.714, 12.193], [9.113, 9.846, 11.31], [0.683, 5.124, 11.672], [8.1, 5.44, 12.617], [2.666, 6.396, 6.165], [0.243, 10.16, 8.754], [8.968, 8.922, 9.963], [4.184, 3.648, 10.094], [9.046, 2.223, 13.187], [9.349, 5.873, 6.184], [5.871, 9.797, 9.864], [1.095, 8.199, 11.649], [1.015, 8.06, 10.027], [8.902, 1.745, 8.252], [6.666, 2.993, 8.894], [9.834, 4.478, 6.898], [4.407, 6.073, 10.559], [9.242, 5.658, 13.822], [8.492, 3.328, 10.696], [1.863, 9.152, 7.053], [10.144, 7.732, 7.834], [6.03, 9.548, 5.342], [9.42, 3.087, 6.092], [0.948, 4.583, 7.047], [9.185, 1.55, 6.652], [3.348, 5.159, 8.23], [5.888, 6.597, 10.231], [7.209, 9.273, 7.678], [2.166, 7.961, 5.938], [5.613, 4.074, 15.272], [10.33, 8.652, 9.127], [10.565, 4.913, 13.254], [1.078, 0.036, 7.414], [4.611, 9.432, 7.522], [5.838, 8.989, 8.476], [5.655, 7.423, 8.865], [0.466, 2.631, 18.26], [5.581, 9.551, 18.023], [1.668, 4.281, 23.484], [3.176, 5.711, 17.515], [8.556, 2.687, 17.799], [4.107, 0.772, 23.534], [7.363, 3.928, 16.2], [5.755, 0.95, 19.814], [1.703, 2.534, 21.527], [0.793, 9.849, 17.635], [1.667, 0.781, 23.48], [6.92, 7.775, 23.485], [0.517, 0.667, 19.852], [5.544, 4.275, 22.011], [0.296, 4.277, 22.008], [8.213, 6.024, 23.108], [0.538, 4.434, 19.951], [7.193, 2.51, 19.467], [1.883, 1.437, 14.898], [1.825, 6.067, 19.305], [8.463, 4.241, 19.912], [4.11, 4.274, 23.535], [5.544, 0.773, 22.012], [9.357, 0.777, 23.536], [3.008, 7.906, 18.907], [1.705, 9.525, 21.526], [8.331, 0.86, 19.706], [9.36, 4.276, 23.534], [4.967, 9.421, 12.283], [5.74, 7.656, 19.78], [9.676, 2.528, 21.718], [8.537, 5.024, 15.095], [5.774, 5.925, 17.844], [8.211, 9.524, 23.11], [9.681, 9.529, 21.721], [4.428, 2.524, 21.721], [7.275, 9.478, 19.281], [3.067, 0.619, 19.467], [6.954, 6.026, 21.525], [9.679, 6.026, 21.715], [0.692, 7.736, 19.879], [4.517, 4.263, 18.28], [8.246, 7.726, 19.396], [1.89, 5.109, 15.957], [8.21, 2.526, 23.111], [4.429, 9.523, 21.718], [6.956, 9.52, 21.528], [6.919, 4.278, 23.481], [1.669, 7.774, 23.478], [4.561, 0.879, 18.134], [1.705, 6.022, 21.522], [9.696, 0.779, 18.111], [5.884, 9.719, 14.916], [4.43, 6.023, 21.718], [0.293, 0.779, 22.011], [8.396, 9.905, 17.698], [3.228, 10.399, 16.86], [5.81, 4.238, 19.863], [1.722, 9.451, 19.422], [2.015, 2.475, 19.463], [9.361, 7.774, 23.531], [8.278, 5.222, 17.683], [0.296, 7.775, 22.006], [5.548, 7.773, 22.011], [2.96, 6.023, 23.107], [2.959, 2.525, 23.11], [4.109, 7.773, 23.535], [7.228, 6.084, 19.398], [2.961, 9.522, 23.109], [6.953, 2.524, 21.528], [6.916, 0.774, 23.481], [4.71, 7.677, 17.876], [8.32, 1.641, 14.215], [3.056, 4.343, 19.685], [6.522, 0.219, 14.228], [4.55, 3.989, 14.41], [7.973, 2.379, 15.268], [5.911, 2.668, 17.767], [4.65, 9.135, 15.094], [0.773, 3.457, 15.722], [1.629, 10.287, 15.884], [4.492, 8.097, 15.928], [9.756, 4.202, 18.459], [0.606, 5.475, 17.737], [3.356, 4.513, 14.808], [3.348, 2.601, 17.872], [10.549, 1.158, 16.127], [0.313, 7.63, 14.755], [9.636, 7.224, 14.179], [1.216, 6.743, 15.244], [7.886, 0.33, 14.254], [5.85, 1.191, 13.531], [0.868, 2.141, 15.543], [4.642, 3.396, 13.138]]}, "run_times": ["melt and quench of 2 cells with the learned potential PET-MAD, 64 runs (166 atoms): 2,622 to 7,358 s each on 4 vCPUs (AMD EPYC, Intel Xeon).", "r²SCAN relaxation, 128 runs (166 atoms): 108 to 1,376 s each on 16 vCPUs (AMD EPYC, Intel Xeon).", "HSE06 single point, 4 runs (166 atoms): 600 to 848 s each on 16 vCPUs (AMD EPYC, Intel Xeon)."]}